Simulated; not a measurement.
{"material": "amorphous SiO₂/largely crystalline HfO₂ with an oxide layer of 50% Ac and 50% Tl, at 3.6×10¹⁴ cations/cm²", "family": "thinner and thicker dipole layers between amorphous silica and largely crystalline hafnia", "design": {"dopant": "Ac", "codopant": "Tl", "share": 50, "cations": 4}, "added_cations_1e14_per_cm2": {"Ac": 1.81, "Tl": 1.81}, "method": "Learned potentials made this structure. NEP89 quenched the two films, and PET-MAD relaxed them, and then, with every mass set to 25 u, melted the middle of the stack at 5000 K, held it at 3200 K for 4.5 ps, cooled it to 1400 K in 9 ps and then to 100 K, and relaxed it. r²SCAN at 500 eV (PAW, Γ point, dipole correction) then relaxed it for up to 12 steps, towards 0.12 eV/Å. Atoms tagged 0 stayed where the potentials put them, and those tagged 2 moved as one body. The undoped stacks' and crystalline oxides' values were calculated beforehand in the DFT code, with the same PAW files. A threshold shift is the vacuum step of a blank, which is the same stack with a layer of HfO₂, less this stack's. The blank's layer has as many cations as this one. What HSE06 adds to the blank is taken from a blank with eight. No cell was tested for whether bonds still join the silica to the hafnia.", "check_against_measurements": "At this dose the method failed its check. With La, Al and Y, mean shifts from the blank were 0.165 V off, where predicting no shift gives 0.166, though the three came out in the measured order. From the stack with no layer, which wasn't the check's zero, they were 0.05 V off. The measured values were interpolated or scaled from other doses, and the other elements and quantities are unchecked at this one. No measured shift was compared for Ac. No measured shift was compared for Tl.", "limits": "There is no silicon channel, gate metal or fixed charge, and the layer was put at the interface by hand. The potentials have no explicit long-range electrostatics. PET-MAD's energies favour large dipoles more than r²SCAN's do, so it probably exaggerates differences between layers. The slab's free faces can set its gap. The melt's height is fixed by an assumed volume for each oxide, which the added thickness mostly repeats.", "note": "This is one small glass. Its step scatters from glass to glass by 0.6 to 1.2 V, depending on the layer, so only the mean of many is a prediction. A state's shares are as the DFT code divides it among the atoms, and another division would give other shares.", "zero_of_the_shifts": "The blank only adds HfO₂ to HfO₂, which should shift nothing, yet its vacuum step lies 0.21 ± 0.05 V from that of the stack with no layer, for an unknown cause. So the zero of these shifts is unsure by about that much, and those from the blank were mostly more negative than the measured ones.", "threshold_shift_of_all_cells_V": {"mean": -0.551, "standard_error": 0.073, "cells": 127, "mean_from_the_stack_with_no_layer": -0.332}, "r2SCAN": {"vacuum_step_hafnia_less_silica_eV": -1.207, "slab_gap_eV": 3.864, "highest_filled_state_shares": {"Si": 0.0, "O": 0.59, "Hf": 0.04, "Ac": 0.0, "Tl": 0.37}, "lowest_empty_state_shares": {"Si": 0.0, "O": 0.38, "Hf": 0.62, "Ac": 0.0, "Tl": 0.0}, "threshold_shift_V": 0.026, "largest_force_left_eV_per_angstrom": 1.297, "dopants": {"Ac": {"effective_coordination_number": 6.01, "oxygen_bond_angstrom": 2.534, "share_of_its_oxygens_on_Si": 0.29, "share_of_its_oxygens_on_Hf": 0.71}, "Tl": {"effective_coordination_number": 4.5, "oxygen_bond_angstrom": 2.666, "share_of_its_oxygens_on_Si": 0.44, "share_of_its_oxygens_on_Hf": 0.78}}, "Si_O_Si_bridges": 45, "oxygens_on_one_Si": 6, "O_O_bonds": 0}, "structure_from_the_learned_potentials": {"cell_angstrom": [10.5, 10.5, 28.0], "elements": "Si Si O O O Si O Si Si O O Si O O Si O O O O O O Si O O Si Si Si Si O O O Si O O O O Si O Si O O O O O Si O O O Si O O Si O Si O O Si O O O Si O Si O O O O O Si O Si O O O O Hf O Hf O Hf O O Hf O Hf Hf O O Hf O O O Hf O Hf O Hf O O O Hf O Hf O Hf Hf O Hf O O O O O O O O O O O O Hf O O O O Hf Hf O O Hf O O O Hf Hf Hf O Hf O O Hf O O O O O O Ac Tl O Tl Ac", "tags": "01101100010001111011011010111101100111011111110010010011101000001100010021211111222212222112121221111122111221211121212122121212122221222111221111111111", "positions_angstrom": [[5.265, 9.789, 6.219], [7.278, 5.928, 9.094], [3.598, 4.922, 12.866], [4.364, 3.748, 6.624], [7.92, 6.029, 10.61], [4.461, 6.309, 13.102], [2.082, 4.79, 7.274], [4.171, 7.804, 8.232], [0.012, 1.104, 6.946], [3.022, 10.124, 12.375], [4.382, 6.175, 7.952], [0.307, 8.926, 5.954], [2.952, 1.602, 7.429], [9.805, 0.037, 13.656], [0.243, 7.9, 11.502], [5.987, 3.328, 15.501], [8.702, 5.182, 14.098], [5.263, 8.869, 7.596], [10.05, 4.438, 11.745], [0.158, 9.501, 11.222], [6.665, 4.502, 8.744], [5.438, 7.68, 10.574], [1.792, 2.917, 9.135], [0.81, 10.486, 6.057], [10.107, 0.302, 12.074], [8.231, 9.89, 6.191], [2.54, 8.821, 13.285], [8.124, 7.608, 10.997], [1.965, 4.642, 10.858], [0.912, 1.273, 11.932], [0.596, 0.721, 8.444], [7.462, 1.839, 11.986], [10.265, 2.981, 14.137], [3.448, 6.298, 5.583], [4.139, 8.991, 5.293], [9.236, 7.627, 12.189], [2.482, 0.981, 11.616], [8.758, 0.956, 11.45], [2.056, 1.378, 8.762], [4.966, 6.575, 11.599], [8.962, 8.309, 9.796], [1.407, 7.817, 12.61], [6.156, 7.083, 9.254], [6.781, 2.534, 10.679], [0.41, 4.984, 10.443], [3.188, 2.415, 12.005], [1.498, 8.148, 5.163], [10.365, 4.466, 8.75], [9.345, 3.966, 13.193], [6.758, 9.815, 5.532], [2.825, 8.132, 7.374], [5.845, 3.384, 9.691], [8.307, 6.558, 8.044], [2.994, 7.885, 5.766], [4.104, 8.25, 9.825], [2.746, 0.674, 10.033], [3.309, 3.994, 11.526], [8.932, 0.849, 6.583], [3.718, 7.7, 13.574], [9.318, 9.075, 5.265], [3.603, 5.219, 6.844], [0.397, 2.699, 6.835], [4.455, 2.186, 7.23], [5.073, 0.924, 6.393], [4.587, 4.047, 10.499], [0.414, 6.651, 10.452], [5.297, 2.321, 8.629], [10.45, 8.149, 7.372], [1.056, 3.74, 7.944], [6.732, 8.404, 11.32], [9.045, 8.014, 8.202], [8.076, 9.159, 7.624], [2.2, 5.671, 22.777], [5.842, 7.2, 19.131], [9.195, 5.671, 22.774], [9.056, 8.645, 17.57], [4.417, 9.995, 16.946], [4.07, 6.129, 18.71], [5.828, 5.442, 16.973], [7.507, 0.753, 18.796], [9.188, 2.862, 22.833], [2.194, 0.42, 22.783], [0.446, 1.712, 22.411], [0.45, 0.459, 20.828], [5.152, 3.551, 17.487], [9.202, 9.55, 21.314], [9.2, 0.422, 22.785], [0.445, 3.185, 21.025], [3.947, 6.961, 22.409], [4.176, 7.428, 17.164], [8.985, 7.172, 19.009], [5.697, 8.111, 22.836], [7.372, 5.879, 18.589], [5.693, 0.42, 22.77], [10.014, 1.264, 15.291], [7.455, 0.454, 20.827], [2.198, 4.298, 21.306], [2.164, 6.763, 18.89], [2.238, 1.85, 18.9], [8.012, 3.111, 12.839], [9.5, 3.44, 17.497], [5.718, 9.904, 19.213], [9.192, 4.296, 21.308], [7.433, 5.707, 20.827], [0.264, 6.146, 18.71], [3.913, 0.78, 18.533], [8.394, 1.929, 16.098], [5.69, 4.301, 21.31], [2.2, 2.863, 22.834], [0.113, 7.447, 17.102], [2.197, 8.113, 22.835], [10.405, 10.176, 16.843], [4.048, 1.968, 16.814], [9.22, 1.891, 18.815], [7.452, 8.431, 21.024], [9.129, 4.588, 19.203], [5.692, 5.669, 22.788], [9.167, 9.842, 19.187], [3.935, 0.452, 20.822], [7.352, 10.051, 17.136], [5.698, 9.542, 21.306], [5.69, 2.861, 22.834], [7.424, 7.502, 16.995], [3.948, 8.427, 21.017], [3.46, 4.42, 17.965], [3.942, 1.712, 22.403], [6.911, 5.041, 15.281], [3.944, 3.175, 21.009], [5.805, 4.534, 19.233], [7.446, 6.96, 22.411], [0.45, 8.431, 21.014], [0.452, 5.708, 20.822], [7.44, 3.181, 21.015], [0.596, 0.818, 18.623], [0.45, 6.965, 22.405], [2.199, 9.549, 21.308], [3.951, 5.704, 20.825], [5.769, 8.577, 17.647], [5.888, 1.914, 18.549], [0.514, 2.118, 16.832], [7.443, 1.714, 22.405], [9.202, 8.111, 22.837], [8.205, 4.82, 16.872], [0.554, 4.673, 17.466], [5.689, 6.072, 14.1], [6.482, 1.04, 12.973], [2.167, 9.861, 18.921], [2.193, 8.604, 16.796], [2.212, 3.85, 15.723], [2.01, 9.431, 14.639], [9.238, 7.71, 14.602], [5.891, 1.001, 15.225]]}, "structure_after_r2SCAN": {"cell_angstrom": [10.5, 10.5, 28.0], "elements": "Si Si O O O Si O Si Si O O Si O O Si O O O O O O Si O O Si Si Si Si O O O Si O O O O Si O Si O O O O O Si O O O Si O O Si O Si O O Si O O O Si O Si O O O O O Si O Si O O O O Hf O Hf O Hf O O Hf O Hf Hf O O Hf O O O Hf O Hf O Hf O O O Hf O Hf O Hf Hf O Hf O O O O O O O O O O O O Hf O O O O Hf Hf O O Hf O O O Hf Hf Hf O Hf O O Hf O O O O O O Ac Tl O Tl Ac", "tags": "01101100010001111011011010111101100111011111110010010011101000001100010021211111222212222112121221111122111221211121212122121212122221222111221111111111", "positions_angstrom": [[5.265, 9.789, 6.219], [7.289, 5.929, 9.113], [3.632, 4.931, 12.874], [4.364, 3.748, 6.624], [7.924, 6.033, 10.629], [4.496, 6.319, 13.124], [2.082, 4.79, 7.274], [4.171, 7.804, 8.232], [0.012, 1.104, 6.946], [3.138, 10.071, 12.195], [4.382, 6.175, 7.952], [0.307, 8.926, 5.954], [2.952, 1.602, 7.429], [9.811, 0.057, 13.466], [0.262, 7.838, 11.474], [6.546, 3.407, 15.234], [8.902, 4.932, 13.808], [5.263, 8.869, 7.596], [10.09, 4.151, 11.557], [0.287, 9.422, 11.114], [6.665, 4.502, 8.744], [5.451, 7.72, 10.568], [1.778, 2.914, 9.139], [0.81, 10.486, 6.057], [10.156, 0.216, 11.886], [8.231, 9.89, 6.191], [2.568, 8.835, 13.131], [8.158, 7.61, 11.043], [2.026, 4.669, 10.836], [0.966, 1.204, 11.808], [0.596, 0.721, 8.444], [7.559, 1.643, 11.777], [10.658, 2.909, 14.009], [3.448, 6.298, 5.583], [4.139, 8.991, 5.293], [9.268, 7.678, 12.224], [2.553, 0.965, 11.539], [8.817, 0.771, 11.148], [2.056, 1.378, 8.762], [4.886, 6.681, 11.615], [8.965, 8.293, 9.796], [1.541, 7.751, 12.463], [6.145, 7.065, 9.267], [6.945, 2.621, 10.621], [0.448, 4.905, 10.388], [3.199, 2.417, 11.968], [1.498, 8.148, 5.163], [10.365, 4.466, 8.75], [9.55, 3.634, 13.038], [6.758, 9.815, 5.532], [2.825, 8.132, 7.374], [5.882, 3.383, 9.679], [8.307, 6.558, 8.044], [2.994, 7.885, 5.766], [4.124, 8.292, 9.805], [2.839, 0.677, 9.962], [3.349, 4.005, 11.522], [8.932, 0.849, 6.583], [3.693, 7.691, 13.682], [9.318, 9.075, 5.265], [3.603, 5.219, 6.844], [0.397, 2.699, 6.835], [4.455, 2.186, 7.23], [5.073, 0.924, 6.393], [4.653, 4.043, 10.529], [0.361, 6.552, 10.464], [5.297, 2.321, 8.629], [10.45, 8.149, 7.372], [1.056, 3.74, 7.944], [6.753, 8.397, 11.325], [9.045, 8.014, 8.202], [8.076, 9.159, 7.624], [2.988, 5.57, 22.411], [6.609, 7.127, 18.785], [9.984, 5.57, 22.408], [9.765, 8.522, 17.18], [5.231, 9.952, 16.53], [4.799, 6.092, 18.355], [6.327, 5.436, 16.806], [8.319, 0.638, 18.416], [9.977, 2.76, 22.467], [2.983, 0.319, 22.417], [1.235, 1.611, 22.045], [1.239, 0.358, 20.462], [5.828, 3.463, 17.224], [9.99, 9.449, 20.948], [9.989, 0.321, 22.419], [1.234, 3.084, 20.659], [4.736, 6.859, 22.043], [4.893, 7.41, 16.829], [9.728, 7.063, 18.596], [6.485, 8.009, 22.47], [8.088, 5.767, 18.272], [6.481, 0.319, 22.404], [10.649, 1.021, 15.076], [8.244, 0.352, 20.461], [2.987, 4.197, 20.94], [2.873, 6.72, 18.479], [2.96, 1.8, 18.635], [8.288, 2.605, 12.903], [10.145, 3.326, 17.149], [6.46, 9.81, 18.84], [9.981, 4.195, 20.942], [8.222, 5.606, 20.461], [1.002, 6.048, 18.308], [4.701, 0.653, 18.2], [9.066, 1.714, 16.016], [6.479, 4.199, 20.944], [2.988, 2.762, 22.468], [0.858, 7.351, 16.685], [2.986, 8.012, 22.469], [11.076, 10.099, 16.588], [4.701, 1.896, 16.549], [9.995, 1.821, 18.561], [8.24, 8.33, 20.658], [9.929, 4.506, 18.836], [6.481, 5.567, 22.422], [9.909, 9.7, 18.827], [4.724, 0.35, 20.456], [8.131, 9.876, 16.79], [6.487, 9.441, 20.94], [6.478, 2.76, 22.468], [8.14, 7.317, 16.502], [4.737, 8.326, 20.65], [4.142, 4.308, 17.83], [4.731, 1.61, 22.037], [7.293, 5.2, 15.064], [4.733, 3.074, 20.643], [6.633, 4.378, 18.912], [8.235, 6.859, 22.045], [1.239, 8.33, 20.648], [1.24, 5.607, 20.456], [8.228, 3.08, 20.649], [1.35, 0.762, 18.321], [1.239, 6.863, 22.039], [2.988, 9.448, 20.942], [4.74, 5.603, 20.459], [6.517, 8.492, 17.252], [6.697, 1.786, 18.11], [1.211, 2.022, 16.518], [8.231, 1.613, 22.039], [9.991, 8.009, 22.471], [8.68, 4.584, 16.597], [1.129, 4.657, 16.924], [5.795, 6.06, 14.029], [6.459, 0.769, 12.576], [2.979, 9.817, 18.526], [2.94, 8.597, 16.392], [3.011, 3.452, 15.517], [2.032, 9.609, 14.412], [11.297, 5.832, 14.59], [6.748, 1.026, 14.949]]}, "run_times": ["melt and quench of 2 cells with the learned potential PET-MAD, 64 runs (152 atoms): 2,760 to 8,044 s each on 4 vCPUs (AMD EPYC).", "r²SCAN relaxation, 127 runs (152 atoms): 263 to 1,882 s each on 16 vCPUs (AMD EPYC, Intel Xeon).", "HSE06 single point, 4 runs (152 atoms): 665 to 1,235 s each on 16 vCPUs (AMD EPYC, Intel Xeon)."]}